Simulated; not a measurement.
{"formula": "Ni2InSe3", "space_group": "P-3m1", "property": "magnetic moments under pressure", "method": {"name": "r²SCAN, from cells of slightly less and more volume with the shape and atoms relaxed, at 0 K", "program": "dft", "known_error": "In our tests of r²SCAN on three strongly magnetic metals, the net moment's fall with pressure was within 12% of the measured one in two of them, but three times too small in YFe₂, and in 29 crystals whose d ln m/d ln V was 1 or more, another meta-GGA found no magnetic order in half, and typically differed by a factor of two in the rest."}, "notes": ["The remaining notes are on the crystal's structure and ground state.", "Without a U, r²SCAN can turn an insulating sulfide or selenide with moments into a metal, as r²SCAN did GaV₄S₈ in our tests, though most such metals had no gap in HSE06 either.", "r²SCAN can give a metal moments that are too large, or that the real one lacks, and can choose the wrong order."], "caution": "The crystal's structure or ground state is in some doubt; see the notes after the results.", "values": {"log_moment_slope_with_log_volume": 0.4, "hydrostatic_bulk_modulus_GPa": 62.8}, "structure": {"cell": {"a": 7.129, "c": 5.191}, "sites": [["Ni", "1a", 0, 0, 0], ["Ni", "3e", 0.5, 0, 0], ["In", "2d", "1/3", "2/3", 0.3521], ["Se", "6i", 0.174, 0.826, 0.7669]], "relaxed_in": "r²SCAN", "starting_structure": "a calculated one from the Alexandria database"}, "ground_state": {"method": "r²SCAN", "program": "dft", "energy_above_hull_meV_per_atom": 56, "magnetic_order": "antiferromagnetic", "kind_of_order_is_decided_in_this_method": false}, "notes_on_the_results": {"notes": ["With 2% less and more volume (steps of 0.02 in ln V), and the shape and atoms relaxed, in the same magnetic order, the pressure changes by +1.33 and −1.18 GPa, which is a bulk modulus of 62.8 GPa. Each 1% of volume changes a by 0.28% and c by 0.45%.", "The integral of the spin density's size, which is 0.13 μB per atom, changes by −1.02% when squeezed and by +0.60% when stretched, so d ln m/d ln V is 0.40.", "The remaining notes are on the crystal's structure and ground state.", "The magnetic order is undecided, since the states that were compared may fill their orbitals differently.", "Against the structure on which the magnetic orders were first compared, the lowest one's relaxation strains the crystal by up to 1.5% and shifts atoms by up to 0.04 Å."]}, "run_times": {"this_property": ["r²SCAN relaxation in a fixed cell, 7 runs (24 atoms, 192 k-points, spin-polarised): from 2.9 min (3 steps) to 4.2 min (4 steps) on 16 vCPUs (Intel Xeon), summing to 25 min."]}}